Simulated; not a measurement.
{"formula": "Ba3CuTa2O9", "space_group": "C2/m", "property": "effective masses", "method": {"name": "r²SCAN without spin–orbit coupling or phonons, as the bare bands' conductivity masses, averaged over each edge's carriers at 300 K", "program": "The DFT code and BoltzTraP2 26.3.1", "known_error": "We have no test on magnets or on bands as narrow as its electrons', whose masses depend strongly on the functional, and whose real carriers often hop as small polarons."}, "notes": ["A carrier's mass is the harmonic mean over directions.", "The distance to the next band is the least at one k-point, among the states within 0.1 eV of the edge.", "The moments are held in their order, which a real crystal may have lost at 300 K. Another order, even of nearly the same energy, can halve or double a heavy mass.", "Values are capped at 50 mₑ. A heavier mass is only rough, and the interpolation's noise can make it far too light.", "The remaining notes are on the crystal's structure and ground state.", "r²SCAN can choose the wrong magnetic order, or give one to a crystal that really has none."], "caution": "Some of these results are doubtful; see the notes after them.", "structure": {"cell": {"a": 9.886, "b": 5.854, "c": 7.119, "beta": 92.72}, "sites": [["Ba", "2a", 0, 0, 0], ["Ba", "4i", 0.336, 0, 0.3391], ["Cu", "2c", 0, 0, 0.5], ["Ta", "4i", 0.3293, 0, 0.8245], ["O", "2b", 0, 0.5, 0], ["O", "4e", 0.25, 0.25, 0], ["O", "4i", 0.1593, 0, 0.6737], ["O", "8j", 0.0941, 0.2629, 0.322]], "relaxed_in": "r²SCAN", "starting_structure": "a calculated one from the Open Quantum Materials Database"}, "values": {"electron_mass_mₑ": 5.0, "electron_masses_by_direction_mₑ": {"along b": 3.2, "at 20° from [10−1]": 3.8, "along [101]": "over 50"}, "electron_density_of_states_mass_mₑ": 6.8, "effective_density_of_conduction_states_at_300_K_per_cm3": 4.5e+20, "distance_to_the_next_conduction_band_of_its_spin_eV": 2.02, "hole_mass_mₑ": 1.5, "hole_masses_by_direction_mₑ": {"along b": 0.94, "at 19° from [10−1]": 1.1, "along [101]": "over 50"}, "hole_density_of_states_mass_mₑ": 4.8, "effective_density_of_valence_states_at_300_K_per_cm3": 2.6e+20, "distance_to_the_next_valence_band_of_its_spin_eV": 0.48}, "ground_state": {"method": "r²SCAN", "program": "dft", "energy_above_hull_meV_per_atom": 0, "magnetic_order": "antiferromagnetic"}, "notes_on_the_results": {"notes": ["Electrons: 3.17 mₑ along b, 3.83 at 20° from [10−1] and 54 along [101], with a harmonic mean of 5.04. Their density-of-states mass, with all bands and valleys, is 6.83 mₑ. At the edge's own wavevector, the next band of its spin lies 2.34 eV higher. Among the states within 0.1 eV of the edge, that vertical distance falls to about 2.02 eV.", "Holes: 0.94 mₑ along b, 1.06 at 19° from [10−1] and 25000 along [101], with a harmonic mean of 1.50. Their density-of-states mass, with all bands and valleys, is 4.76 mₑ. At the edge's own wavevector, the next band of its spin lies 0.51 eV lower. Among the states within 0.1 eV of the edge, that vertical distance falls to about 0.48 eV.", "The gap of these bands, 1.00 eV, is well under HSE06's, 3.63, but HSE06 can overstate the gaps of such compounds, so either may be the nearer.", "The magnetic cell is twice as large as the crystal's primitive cell. That folds the bands, so the next band can be the same one, brought from another wavevector.", "The remaining notes are on the crystal's structure and ground state.", "The crystal's relaxation began in space group P-3m1 with 15 atoms in the primitive cell, and didn't keep that symmetry.", "Without a U, the gap in r²SCAN of a compound with moments on an open d shell can be several times too narrow."]}, "run_times": {"this_property": ["r²SCAN single point with band energies, 6 runs (30 atoms, 108 k-points, spin-polarised): from 25 s (bands at 2 k-points) to 1.7 min (bands at 320 k-points) on 16 vCPUs (AMD EPYC), summing to 6.9 min.", "BoltzTraP2, band interpolation and Boltzmann transport (30 atoms, 4 bands, 551 irreducible k-points): 4 s on 4 vCPUs (AMD EPYC).", "Together these used 1.9 vCPU-hours."]}}